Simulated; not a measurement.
{"material": "amorphous In₅₆Sn₄₄ oxide", "family": "amorphous oxide semiconductors", "design": {"base": "In", "second": "Sn", "second_percent": 44, "third": null, "third_percent": 0, "fourth": null, "fourth_percent": 0}, "nominal_atomic_percent": {"In": 20.59, "O": 63.24, "Sn": 16.18}, "method": "One cell of this glass, which learned potentials quenched from the melt and DFT then relaxed. One cell's values scatter about the glass's. Springs kept the hot anions from pairing. So fast a quench leaves more disorder than a real glass has, and the composition may really crystallise or unmix. VASP then calculated the cells in r²SCAN+rVV10 at one k-point, without spin. A cell counts as relaxed if no force is over 0.15 eV/Å. A learned potential proposes how the ions follow a strain or a field, and directions in which it slides are pinned. That can leave one cell's modulus a fifth too high. The moduli are Voigt's averages, an upper bound. Neighbours are counted within 1.32 times the cation's usual distance to its three nearest anions, and their means are over the cations. The mean bond length averages each kind of bond's median. The formation energy is from the elements' crystals and molecules, whose runs had their own cutoff and k-meshes, with no correction. The electrons' responses are plain r²SCAN's. ε∞ is from our DFT code, by perturbation theory on a 3×3×3 mesh, with the cells as VASP had relaxed them. The ions' part of κ is VASP's, with Born charges from a finite field at one k-point. The spectrum is VASP's, of independent electrons on a 3×3×3 mesh, with the empty bands raised by HSE06's shift. Tauc's line is fitted where α is 30,000 to 200,000 per cm, and no gap is given where it ends well below the cells' lowest transitions. The index is at 633 nm, from our DFT code's ε∞, with that spectrum's dispersion.", "check_against_measurements": {"summary": "Against measurements on dense films and bulk glasses of oxides and oxynitrides, this method's mean error, and its root-mean-square error in a change, were: density 1% low and 5% (45 cases); Young's modulus 18% low and 21% (29 cases); index 1% high and 3% (34 cases); dielectric constant κ 3% low and 37% (76 cases); Tauc gap 13% low and 23% (31 cases, and 1 with no value). Over amorphous materials of all sorts, they were 1% high and 2% for 50 bond lengths, and 1% high and 13% for 53 coordination numbers. No formation energy or thermal conductivity was compared. Those cases had ε∞ from VASP's finite field at one k-point, so the index and κ with our DFT code's ε∞ haven't been compared with measurements.", "properties": {"density": {"bar": "met", "least_change_taken_as_resolved": "12%"}, "Young's modulus": {"bar": "missed, with an error in a change of 21% (23% among films), against a bar of 11% and 64% for predicting no change", "least_change_taken_as_resolved": "26%"}, "refractive index": {"bar": "missed, with an error in a change of 4.1% among films, against a bar of 3.5% and 19% for predicting no change", "least_change_taken_as_resolved": "7%"}, "dielectric constant κ": {"bar": "missed, with an error in a change of 37% (45% among films), against a bar of 15% and 90% for predicting no change", "least_change_taken_as_resolved": "57%"}, "mean bond length": {"bar": "missed, with an error in a change of 2.7% among films, against a bar of 2% and 22% for predicting no change", "least_change_taken_as_resolved": "4%"}, "mean coordination number": {"bar": "missed, with an error in a change of 13% (15% among films), against a bar of 10% and 69% for predicting no change", "least_change_taken_as_resolved": "17%"}}}, "atoms_in_the_cell": {"In": 20, "O": 62, "Sn": 16}, "density_g_per_cm3": 6.424, "youngs_modulus_gpa": 107.319, "mean_coordination": 5.639, "mean_bond_length_angstrom": 2.101, "formation_energy_ev_per_atom": -1.756, "static_dielectric_constant": 15.015, "refractive_index": 2.11, "bulk_modulus_gpa": 104.345, "shear_modulus_gpa": 40.389, "electronic_dielectric_constant": 4.208, "hse06_gap_between_levels_at_gamma_ev": 2.277, "failures": [], "structure_from_the_learned_potential": {"cubic_cell_side_angstrom": 11.037, "positions_angstrom": {"In": [[6.407, 8.515, 3.738], [0.957, 9.62, 8.109], [3.735, 2.093, 3.211], [6.785, 3.935, 0.007], [6.491, 0.252, 5.479], [0.897, 5.412, 2.913], [6.683, 5.746, 7.69], [5.606, 10.239, 8.714], [6.232, 0.579, 1.832], [0.867, 2.888, 4.902], [9.353, 6.234, 1.122], [0.501, 8.363, 5.016], [0.001, 2.646, 8.206], [3.638, 5.303, 5.448], [2.643, 4.079, 8.634], [8.457, 8.342, 9.914], [6.289, 2.393, 8.094], [6.063, 3.455, 4.555], [3.576, 1.764, 10.705], [2.936, 9.813, 11.018]], "O": [[8.887, 2.334, 7.985], [10.787, 0.769, 8.995], [7.383, 9.967, 2.378], [9.918, 7.398, 5.784], [5.586, 4.921, 6.008], [9.092, 10.287, 10.231], [10.53, 1.86, 6.071], [10.169, 7.122, 10.463], [3.892, 11.029, 9.714], [7.269, 2.223, 1.252], [5.796, 1.344, 3.767], [4.74, 3.979, 3.033], [1.233, 7.362, 3.468], [4.353, 8.675, 7.764], [5.065, 8.187, 2.187], [7.945, 7.482, 8.045], [9.867, 6.254, 3.088], [7.755, 7.434, 0.647], [6.452, 9.137, 10.246], [8.24, 4.92, 6.521], [10.945, 3.355, 2.72], [4.788, 3.349, 0.035], [7.091, 2.237, 6.055], [1.733, 8.363, 6.606], [4.139, 2.591, 8.478], [0.394, 5.056, 0.758], [1.671, 7.597, 9.084], [1.411, 0.824, 1.067], [2.59, 9.591, 4.176], [4.001, 2.638, 5.336], [4.202, 0.72, 1.477], [2.605, 3.273, 1.657], [0.492, 4.633, 8.731], [6.906, 4.108, 9.0], [8.576, 4.383, 0.948], [1.897, 1.322, 3.856], [2.493, 10.794, 6.901], [7.444, 7.263, 5.01], [10.894, 10.178, 4.252], [1.801, 2.795, 7.048], [3.888, 7.329, 4.8], [1.063, 9.898, 10.144], [8.078, 3.951, 3.953], [5.185, 0.622, 7.107], [10.482, 10.274, 1.771], [5.532, 6.54, 9.293], [9.938, 9.709, 7.536], [10.378, 4.396, 5.261], [10.073, 1.999, 0.529], [1.724, 2.63, 10.089], [3.881, 8.016, 10.729], [7.412, 10.219, 7.34], [2.046, 4.524, 4.41], [3.273, 5.69, 7.477], [8.102, 9.894, 4.883], [8.905, 1.389, 3.564], [6.963, 0.862, 9.302], [2.185, 9.251, 1.749], [2.849, 6.148, 2.019], [5.726, 5.642, 0.917], [2.848, 5.459, 10.264], [5.277, 9.65, 5.077]], "Sn": [[5.766, 7.527, 0.229], [8.801, 0.304, 8.484], [8.958, 5.821, 4.833], [3.39, 1.528, 6.881], [3.634, 7.087, 8.898], [3.966, 4.741, 1.239], [0.808, 2.93, 0.875], [9.146, 10.512, 3.257], [8.93, 2.887, 2.248], [10.779, 0.111, 10.986], [8.484, 8.633, 6.499], [3.518, 9.134, 5.965], [3.134, 7.906, 2.968], [1.318, 10.707, 2.871], [0.81, 6.09, 10.062], [8.945, 3.066, 5.984]]}}, "structure_relaxed_by_dft": {"cubic_cell_side_angstrom": 11.027, "positions_angstrom": {"In": [[6.386, 8.461, 3.729], [0.992, 9.591, 8.118], [3.728, 2.074, 3.174], [6.778, 3.924, 0.015], [6.486, 0.254, 5.429], [0.896, 5.405, 2.922], [6.666, 5.742, 7.683], [5.604, 10.226, 8.688], [6.216, 0.534, 1.774], [0.875, 2.877, 4.893], [9.335, 6.238, 1.149], [0.476, 8.337, 5.056], [10.997, 2.663, 8.182], [3.635, 5.318, 5.434], [2.623, 4.089, 8.609], [8.447, 8.338, 9.922], [6.305, 2.4, 8.062], [6.047, 3.448, 4.534], [3.613, 1.775, 10.597], [2.985, 9.881, 0.046]], "O": [[8.842, 2.328, 7.938], [10.744, 0.82, 9.027], [7.374, 9.948, 2.411], [9.906, 7.362, 5.838], [5.571, 4.897, 6.012], [9.082, 10.28, 10.244], [10.516, 1.835, 6.053], [10.154, 7.121, 10.471], [3.868, 11.014, 9.629], [7.268, 2.194, 1.242], [5.763, 1.316, 3.701], [4.734, 3.982, 3.018], [1.253, 7.341, 3.527], [4.355, 8.663, 7.744], [5.044, 8.202, 2.167], [7.93, 7.472, 8.054], [9.86, 6.269, 3.116], [7.738, 7.435, 0.673], [6.446, 9.163, 10.259], [8.222, 4.884, 6.519], [10.938, 3.344, 2.73], [4.792, 3.335, 0.059], [7.073, 2.222, 6.006], [1.768, 8.341, 6.597], [4.142, 2.609, 8.454], [0.389, 5.046, 0.765], [1.647, 7.589, 9.072], [1.403, 0.826, 1.096], [2.657, 9.619, 4.145], [3.993, 2.614, 5.303], [4.178, 0.646, 1.384], [2.601, 3.282, 1.684], [0.471, 4.643, 8.719], [6.881, 4.116, 9.001], [8.562, 4.388, 0.958], [1.893, 1.315, 3.849], [2.49, 10.787, 6.869], [7.447, 7.249, 5.015], [10.895, 10.154, 4.265], [1.791, 2.783, 7.043], [3.925, 7.328, 4.77], [1.11, 9.933, 10.14], [8.076, 3.938, 3.941], [5.191, 0.621, 7.073], [10.453, 10.271, 1.781], [5.527, 6.558, 9.287], [9.953, 9.701, 7.55], [10.382, 4.384, 5.266], [10.062, 1.996, 0.55], [1.731, 2.632, 10.084], [3.869, 8.051, 10.711], [7.414, 10.209, 7.358], [2.045, 4.527, 4.421], [3.278, 5.701, 7.468], [8.124, 9.885, 4.908], [8.901, 1.389, 3.579], [6.943, 0.878, 9.311], [2.128, 9.215, 1.741], [2.824, 6.151, 2.004], [5.714, 5.65, 0.915], [2.842, 5.453, 10.257], [5.316, 9.614, 5.092]], "Sn": [[5.752, 7.534, 0.221], [8.785, 0.312, 8.502], [8.955, 5.807, 4.855], [3.393, 1.527, 6.861], [3.623, 7.1, 8.896], [3.955, 4.746, 1.236], [0.82, 2.918, 0.886], [9.14, 10.5, 3.278], [8.927, 2.869, 2.233], [10.776, 0.111, 10.986], [8.485, 8.632, 6.521], [3.533, 9.136, 5.943], [3.125, 7.905, 2.954], [1.314, 10.683, 2.885], [0.798, 6.089, 10.064], [8.93, 3.04, 5.923]]}}, "run_times": ["melt and quench on the learned potential PET-MAD-S 1.6, 3 runs (98 atoms): 7,139 to 14,833 s each on 4 vCPUs (Intel Xeon).", "r²SCAN response to a field in our DFT code, 4 runs (98 to 103 atoms): 30 to 37 s each on one H100."]}